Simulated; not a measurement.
{"formula": "NiCu2Zn", "space_group": "P4/mmm", "property": "relaxed structure and formation energy", "method": {"name": "r²SCAN", "program": "dft", "known_error": "On alloys and other crystals with few anions or none in our tests, it missed measured formation enthalpies by 0.05 eV per atom and volumes by 1.5% on average."}, "notes": ["A learned potential took the relaxation's first steps, and DFT finished it. No distortion of lower symmetry was looked for, except any that an order of spins or orbitals brings, so the crystal may be unstable against one.", "The hull is built from a list of measured and predicted phases of these elements, in the same method. Most of those were relaxed by a learned potential and then loosely by DFT, which in a few left the potential's cell as it was.", "In our tests the cohesive energies of 22 transition metals missed by 0.4 eV per atom on average, and a compound carries its elements' errors in proportion.", "The states at the Fermi level are averaged over about 0.1 eV.", "The formation energy is relative to ferromagnetic fcc Ni, fcc Cu and hcp Zn."], "values": {"formation_energy_eV_per_atom": -0.121, "energy_above_hull_meV_per_atom": 6, "cohesive_energy_eV_per_atom": 3.6, "band_gap_eV": 0.0, "states_at_fermi_level_per_eV_per_atom": 0.25, "unenhanced_sommerfeld_coefficient_mJ_per_K2_per_mol_of_atoms": 0.58, "density_g_per_cm3": 9.06, "volume_Å3_per_atom": 11.5, "magnetic_order": "none", "dimensions_of_bonding": 3, "is_polar": false, "nearest_neighbours_Å": {"Cu–Cu": 2.51, "Ni–Zn": 2.51}, "neighbours": {"Ni": "4 Zn at 2.51 Å and 8 Cu at 2.55 Å [cuboctahedron]", "Cu": "4 Cu at 2.51 Å, 4 Ni at 2.55 Å and 4 Zn at 2.55 Å [cuboctahedron]", "Zn": "4 Ni at 2.51 Å and 8 Cu at 2.55 Å [cuboctahedron]"}, "shortest_distances_of_other_pairs_Å": {"Ni–Ni": 3.54, "Zn–Zn": 3.54}, "lowest_mixture_of_other_formulas": [{"formula": "NiZn", "space_group": "P4/mmm", "share_of_atoms": 0.5, "formation_energy_eV_per_atom": -0.254, "structure_is_from": "the Materials Project"}, {"formula": "Cu", "share_of_atoms": 0.5}], "energy_above_that_mixture_meV_per_atom": 6}, "measured": ["Measured at an unlisted temperature: a = 3.635 Å and c = 3.635 Å (Acta Crystallographica A 37, 101, 1981; COD 2310325). The relaxed volume is 4.2% smaller.", "Measured: volume 12.01 Å³/atom (diffraction)."], "structure": {"cell": {"a": 3.543, "c": 3.665}, "sites": [["Ni", "1a", 0, 0, 0], ["Cu", "2e", 0, 0.5, 0.5], ["Zn", "1c", 0.5, 0.5, 0]], "relaxed_in": "r²SCAN", "before_relaxation": {"source": "a measured one from the Crystallography Open Database", "space_group": "P4/mmm", "cell": {"a": 3.635, "c": 3.635}, "sites": [["Ni", "1a", 0, 0, 0], ["Cu", "2e", 0, 0.5, 0.5], ["Zn", "1c", 0.5, 0.5, 0]]}}, "notes_on_the_results": {"notes": ["Learned potentials relaxed some other structures of this formula and put them higher, and DFT didn't calculate them. The nearest is in space group R3m, and is estimated to lie about 90 meV per atom higher.", "The relaxed crystal is itself among the listed phases, one from the Materials Project, and the Materials Project or the COD lists a sample in its space group.", "No lower state came from starting with parallel spins.", "Its electrons could fill whole bands, but these overlap the next by at least 1.95 eV."]}, "run_times": {"relaxation_and_ground_state": ["r²SCAN single point, 4 runs (4 atoms): from 3 s (686 k-points, light settings) to 26 s (686 k-points, spin-polarised, light settings) on 4 vCPUs, summing to 59 s.", "r²SCAN relaxation, 2 runs (4 atoms): 25 s (768 k-points, 8 steps) and 2.7 min (4,394 k-points, 6 steps) on 4 vCPUs.", "r²SCAN single point with band energies (4 atoms, 896 k-points, bands at 404 k-points): 22 s on 4 vCPUs (Intel Xeon Platinum 8259CL).", "Together these used 18 vCPU-minutes."]}}